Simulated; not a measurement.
{"formula": "V2ReRu", "space_group": "P4/mmm", "property": "orbital make-up of the electronic states", "method": {"name": "r²SCAN, with Löwdin's projections of the states", "program": "our DFT code", "known_error": "In our tests on 61 crystals, our DFT code and VASP agreed within 0.05 eV on a centre and 1 point on a share nine times in ten, but another choice of orbitals often changes a share by 10 to 60% of itself, and typically moves a centre by 0.1 eV, or by 0.3 for an early metal's d and 0.7 for a metal's p."}, "notes": ["Our DFT code projects the states on free atoms' orbitals, made orthogonal by Löwdin's method, and our own script averages over energy, so counts and shares are approximate.", "A shell's centre is the mean energy of the middle 80% of its filled states, over all its element's atoms, and its marks are the means around their 10% and 90% points. Its count includes its share of the bonds, so a formally empty shell has one too.", "Energies are from the Fermi level, and states are counted down to −12 eV, or −17 for V 3d. A shell may have gaps between its marks, so its centre is a mean and needn't be a level. Weight in a distant band can pull a mark far out, and the centre too.", "Densities of states are of both spins, and are converged to about 5%, except beside narrow peaks and in dips. Those at the Fermi level are averaged over about 0.1 eV, so beside a steep edge they take in its tail.", "The rest of the states lies in shells that aren't named, such as most elements' outer s, or in no orbital, as between the atoms. Most metals' empty p shells aren't projected on, so their neighbours' counts and shares take in part of that weight.", "These states are calculated without spin–orbit coupling, which would split Re 5d."], "caution": "The crystal's structure or ground state is in some doubt; see the notes after the results.", "values": {"filled_shells": {"V 3d": {"electrons_per_atom": 3.8, "centre_eV": -2.8, "lower_mark_eV": -5.0, "upper_mark_eV": -0.7}, "Re 5d": {"electrons_per_atom": 6.0, "centre_eV": -3.38, "lower_mark_eV": -5.3, "upper_mark_eV": -1.4}, "Ru 4d": {"electrons_per_atom": 7.3, "centre_eV": -3.46, "lower_mark_eV": -5.1, "upper_mark_eV": -1.6}}, "states_at_the_fermi_level_per_eV_per_atom": 0.84, "mean_states_per_eV_per_atom_in_ranges_from_the_fermi_level": {"−1.5 to 0 eV": 0.54, "−0.3 to 0 eV": 0.68, "0 to 0.3 eV": 0.96, "0 to 1.5 eV": 1.49}, "shares_at_the_fermi_level_percent": {"V 3d": 71, "Ru 4d": 17, "Re 5d": 6, "the rest": 7}, "states_at_the_fermi_level_per_eV_per_atom_of_its_element": {"V 3d": 1.19, "Re 5d": 0.19, "Ru 4d": 0.56}}, "structure": {"cell": {"a": 3.005, "c": 6.025}, "sites": [["V", "2g", 0, 0, 0.247], ["Re", "1c", 0.5, 0.5, 0], ["Ru", "1d", 0.5, 0.5, 0.5]], "relaxed_in": "r²SCAN", "starting_structure": "a calculated one from the Open Quantum Materials Database"}, "ground_state": {"method": "r²SCAN", "program": "our DFT code", "energy_above_hull_meV_per_atom": 5, "magnetic_order": "ferromagnetic", "kind_of_order_is_decided_in_this_method": false}, "notes_on_the_results": {"notes": ["Within 1.5 eV of the Fermi level the density of states, per eV and atom and averaged over about 0.1 eV, is highest (1.94) at +1.00 eV. Within 1.5 eV of the Fermi level it is lowest (0.26) at −0.55 eV.", "The remaining notes are on the crystal's structure and ground state.", "The magnetic order is undecided, since the lowest states are too close to rank with confidence. DFT often gives a metal weak moments that the real one lacks, so this one's may not be real."]}, "run_times": {"this_property": ["Our DFT code, r²SCAN single point with density of states (4 atoms, 864 k-points, 5,324-point k-mesh for the density of states, spin-polarised): 76 s on 4 vCPUs (Intel Xeon)."]}}